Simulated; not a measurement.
{"formula": "BaTiO3", "space_group": "P4mm", "property": "a dopant's or impurity's charge states, levels and formation energy", "of": {"defect": "interstitial P"}, "series": ["Guests between the atoms in BaTiO3 (P4mm)", "P between the atoms in different crystals"], "results": {"r²SCAN": {"method": {"name": "r²SCAN supercell at one k-point, searched from several starting structures in PBEsol, corrected for its size, and set against HSE06's band edges, with the energies of the states that are stable or nearly so from a larger supercell of 130 atoms", "program": "VASP 6.6.1 for the supercells and the alignment of the band edges, and our DFT code for the host's permittivities, gap in HSE06 and competing phases, with our own scripts for the search, the relaxations and the size correction", "known_error": "As it's run here, against 10 measured levels of interstitials (all in Si or Ge), this method was 0.08 eV off on average, or 7% of the gap (18% at worst), where guessing mid-gap is 27% off. Any that it didn't find in the gap (2) count as at its edge. That passed our mark. The tests of the method as it's run here weren't blind: the calculation, and our rules for which values count, were refined after results on those cases had been seen, though nothing was fitted to them. Formation energies were checked only for 8 interstitial 3d metals in Si, and were 0.43 eV (16%) from measured ones on average, and mostly too low.", "formation_energies": "They are VASP's, all lowered by 0.63 eV, which is our DFT code's difference from it on single points at a charge of +5, each with its own elements. That is because VASP's PAW files here are lighter. At a charge of −1 the shifted energy still lies about 0.33 eV below our DFT code's. The codes' difference can change with the guest's valence and bonds, so at another charge most of that shift may not apply."}, "values": {"host_band_gap_in_HSE06_eV": 3.31, "stable_charges": [5, 3, -1], "further_charges_may_be_stable": true, "transition_levels": [{"charges": "+5/+3", "above_valence_band_eV": 1.8, "below_conduction_band_eV": 1.51}, {"charges": "+3/-1", "above_valence_band_eV": 3.27, "below_conduction_band_eV": 0.04}], "formation_energy_with_fermi_level_at_valence_band_top_eV": {"+5": -7.6, "+4": -5.34, "+3": -4.01, "-1": 9.05}, "formation_energy_with_fermi_level_in_mid_gap_eV": 0.66, "growth_for_these_energies": {"favours_the_defect": "most", "chemical_potentials_from_elements_at_0_K_eV": {"P": -0.32}, "in_equilibrium_with": ["solid TiP from the Materials Project", "solid Ba₃(PO₄)₂ from the Materials Project", "solid Ba₄Ti₁₂O₂₇ from the Materials Project"]}, "capture_of_a_carrier": {"charge_before": 4, "captures": "electron", "zero_phonon_line_eV": 1.98, "relaxation_energy_eV": null, "mean_phonon_energy_meV": null, "huang_rhys_factor": null, "classical_barrier_to_nonradiative_capture_eV": null, "emission_peak_if_radiative_eV": null, "emission_width_at_300_K_eV": null}}, "bader_charges": {"method": "Bader's partition of r²SCAN's density in our DFT code, on VASP's structures and spins, in units of e. They are usually much smaller than formal charges.", "by_the_cell's_charge": {"+5": {"guest": 3.8, "nearest_neighbours": [{"element": "O", "count": 4, "mean_charge": -1.52, "in_the_perfect_crystal": -1.29}]}, "+3": {"guest": 2.72, "nearest_neighbours": [{"element": "O", "count": 3, "mean_charge": -1.54, "in_the_perfect_crystal": -1.29}]}, "−1": {"guest": 0.05, "nearest_neighbours": [{"element": "O", "count": 1, "mean_charge": -1.42, "in_the_perfect_crystal": -1.27}]}}}, "second_code": {"method": "Our DFT code repeated the stable states in r²SCAN as single points on VASP's structures and spins, with its own PAW files and its own energies of the elements. It then searched each for a lower electronic state, with the spin free and the atoms held. The structures, the band edges, any change in a larger supercell and any hydrogen-like estimate are taken from the first calculation, so those aren't checked.", "levels_above_valence_band": {"(+5/+3)": {"VASP_eV": 1.8, "dft_eV": 1.94, "difference_as_percent_of_the_gap": 4.3}, "(+3/−1)": {"VASP_eV": 3.27, "dft_eV": 3.28, "difference_as_percent_of_the_gap": 0.4}}, "formation_energy_from_the_elements_in_mid_gap": {"dft_eV": 0.34, "difference_as_percent": -64.6}, "search_by_charge": {"+5": "It found no state more than 0.05 eV lower.", "+3": "It found no state more than 0.05 eV lower.", "−1": "It found no state more than 0.05 eV lower."}}}, "HSE06": {"method": {"name": "HSE06 supercell at one k-point, with the atoms relaxed from where r²SCAN left them after a search in PBEsol, and corrected for its size, with r²SCAN's changes of energy in a larger supercell of 130 atoms", "program": "Our DFT code, after the semilocal runs in VASP 6.6.1, with our own scripts for the search, the relaxations and the size correction", "known_error": "As it's run here, against 9 measured levels of interstitials (all in Si or Ge), this method was 0.13 eV off on average, or 12% of the gap (28% at worst), where guessing mid-gap is 26% off. Any that it didn't find in the gap (2) count as at its edge. That missed our pass mark, since it lacked over a fifth of the levels. It gave no value for 1 more. The tests of the method as it's run here weren't blind: the calculation, and our rules for which values count, were refined after results on those cases had been seen, though nothing was fitted to them."}, "values": {"host_band_gap_eV": 3.35, "stable_charges": [5, 3, 2, -1], "further_charges_may_be_stable": true, "transition_levels": [{"charges": "+5/+3", "above_valence_band_eV": 1.99, "below_conduction_band_eV": 1.35}, {"charges": "+3/+2", "rests_on": "a hydrogen-like model with r²SCAN's band mass", "above_valence_band_eV": 3.35, "below_conduction_band_eV": 0.0, "kind": "shallow donor"}, {"charges": "+2/-1", "above_valence_band_eV": 3.34, "below_conduction_band_eV": 0.0}]}}, "DD-RSH-CAM": {"method": {"name": "DD-RSH-CAM supercell at one k-point, with the atoms relaxed from where r²SCAN left them after a search in PBEsol, and corrected for its size, with r²SCAN's changes of energy in a larger supercell of 130 atoms", "program": "Our DFT code, after the semilocal runs in VASP 6.6.1, with our own scripts for the search, the relaxations and the size correction", "known_error": "As it's run here, against 9 measured levels of interstitials (all in Si or Ge), this method was 0.23 eV off on average, or 20% of the gap (54% at worst), and mostly too high, where guessing mid-gap is 26% off. Any that it didn't find in the gap (2) count as at its edge. That missed our pass mark, since it lacked over a fifth of the levels. It gave no value for 1 more. The tests of the method as it's run here weren't blind: the calculation, and our rules for which values count, were refined after results on those cases had been seen, though nothing was fitted to them."}, "values": {"host_band_gap_eV": 4.31, "stable_charges": [5, 3, -1], "transition_levels": [{"charges": "+5/+3", "above_valence_band_eV": 2.57, "below_conduction_band_eV": 1.74}, {"charges": "+3/-1", "above_valence_band_eV": 3.96, "below_conduction_band_eV": 0.35}]}}}, "formation_energy_from_the_elements_in_mid_gap": {"about": "The guest comes from its element at 0 K, and any atom that it replaces returns to its own, so no compound limits their chemical potentials. The Fermi level is in the middle of HSE06's gap, and each method has its own lowest charge there. The elements have r²SCAN's structures and magnetic orders in each method, but for weak moments and moves worth under 0.05 eV, and any change that r²SCAN found in a larger supercell is added in each. Unless it's noted otherwise, the r²SCAN and rev-vdW-DF2 values are VASP's, shifted by our DFT code's difference from it on single points in r²SCAN. The HSE06 value comes from the same code and supercells as its levels, with no dispersion forces. The rev-vdW-DF2 value comes from single points in VASP on r²SCAN's structures and spins, at each charge within 0.5 eV of the lowest in r²SCAN. HSE06's and rev-vdW-DF2's formation energies haven't been checked against measurements. The shift of VASP's values is 0.63 eV downwards.", "r²SCAN": {"program": "VASP, shifted towards our DFT code", "charge": 5, "energy_eV": 0.34}, "HSE06": {"program": "our DFT code", "charge": 5, "energy_eV": -0.12, "by_charge_with_fermi_level_at_valence_band_top_eV": {"+5": -8.49, "+3": -4.5}}, "rev-vdW-DF2": {"program": "VASP, shifted towards our DFT code", "charge": 5, "energy_eV": 0.98}, "agreement": {"on_the_sign": "they disagree", "spread_eV": 1.1, "spread_as_percent_of_the_mean_size": 229}}, "explaining_quantities": {"about": "These are for the first supercell, and the charges that came out stable, except those whose energy is only an estimate. Each functional relaxes from the last one's structure, and stops once it's predicted to gain under 8 meV more (16 in r²SCAN, after its first step), so distances may be a few hundredths of an Å off its own minimum, or still the last one's. One k-point can split bonds that should be equal, by as much as 6% for a soft centre in a narrow gap, and so a splitting of that size doesn't show a real distortion. A guest's move off its site may be false too. Orbitals are Kohn–Sham ones at the supercell's one k-point, which misses the band edges, and count from that functional's own valence-band top with no correction for the cell's charge, so they aren't transition levels. The nearest atoms needn't all be bonded.", "host_band_edges_on_r²SCAN's_structure_with_the_mean_potentials_aligned": {"r²SCAN": {"valence_band_top_eV": 0.0, "conduction_band_bottom_eV": 2.18}, "HSE06": {"valence_band_top_eV": -0.72, "conduction_band_bottom_eV": 2.58}}, "r²SCAN": {"moments_and_shares": "within VASP's atomic spheres", "by_charge": {"+5": {"nearest_atoms_Å": {"O": [1.52, 1.54, 1.55, 1.57]}, "largest_move_of_a_host_atom_Å": 1.08, "the_cell's_moment_μB": 0, "highest_filled_orbital": {"eV": -0.46, "percent_on_the_guest": 0}, "lowest_empty_orbital": {"eV": 2.54, "percent_on_the_guest": 0}}, "+3": {"nearest_atoms_Å": {"O": [1.54, 1.55, 1.55], "Ti": [2.2]}, "largest_move_of_a_host_atom_Å": 1.15, "the_cell's_moment_μB": 0, "highest_filled_orbital": {"eV": -0.19, "percent_on_the_guest": 10}, "lowest_empty_orbital": {"eV": 2.59, "percent_on_the_guest": 0}}, "-1": {"nearest_atoms_Å": {"O": [1.6, 2.68], "Ti": [2.26, 2.36]}, "largest_move_of_a_host_atom_Å": 1.32, "the_cell's_moment_μB": 0, "highest_filled_orbital": {"eV": 1.49, "percent_on_the_guest": 32}, "lowest_empty_orbital": {"eV": 2.59, "percent_on_the_guest": 0}}}}, "HSE06": {"moments_and_shares": "Hirshfeld's and Voronoi's, in our DFT code", "by_charge": {"+5": {"nearest_atoms_Å": {"O": [1.52, 1.53, 1.54, 1.56]}, "largest_move_of_a_host_atom_Å": 1.08, "the_cell's_moment_μB": 0, "highest_filled_orbital": {"eV": -0.53, "percent_on_the_guest": 0}, "lowest_empty_orbital": {"eV": 3.87, "percent_on_the_guest": 0}}, "+3": {"nearest_atoms_Å": {"O": [1.54, 1.54, 1.54], "Ti": [2.2]}, "largest_move_of_a_host_atom_Å": 1.12, "the_cell's_moment_μB": 0, "highest_filled_orbital": {"eV": -0.09, "percent_on_the_guest": 18}, "lowest_empty_orbital": {"eV": 3.92, "percent_on_the_guest": 0}}, "-1": {"nearest_atoms_Å": {"O": [1.61, 2.69], "Ti": [2.28, 2.36]}, "largest_move_of_a_host_atom_Å": 1.33, "the_cell's_moment_μB": 0, "highest_filled_orbital": {"eV": 1.82, "percent_on_the_guest": 46}, "lowest_empty_orbital": {"eV": 3.88, "percent_on_the_guest": 0}}}}, "DD-RSH-CAM": {"moments_and_shares": "Hirshfeld's and Voronoi's, in our DFT code", "by_charge": {"+5": {"nearest_atoms_Å": {"O": [1.51, 1.52, 1.53, 1.55]}, "largest_move_of_a_host_atom_Å": 1.1, "the_cell's_moment_μB": 0, "highest_filled_orbital": {"eV": -0.53, "percent_on_the_guest": 0}, "lowest_empty_orbital": {"eV": 4.86, "percent_on_the_guest": 0}}, "+3": {"nearest_atoms_Å": {"O": [1.53, 1.53, 1.53], "Ti": [2.21]}, "largest_move_of_a_host_atom_Å": 1.1, "the_cell's_moment_μB": 0, "highest_filled_orbital": {"eV": -0.04, "percent_on_the_guest": 20}, "lowest_empty_orbital": {"eV": 4.9, "percent_on_the_guest": 0}}, "-1": {"nearest_atoms_Å": {"O": [1.6, 2.71], "Ti": [2.3, 2.36]}, "largest_move_of_a_host_atom_Å": 1.31, "the_cell's_moment_μB": 0, "highest_filled_orbital": {"eV": 2.18, "percent_on_the_guest": 49}, "lowest_empty_orbital": {"eV": 4.88, "percent_on_the_guest": 0}}}}}, "structure": {"host": {"relaxed_in": "r²SCAN", "relaxed_by": "our DFT code", "cell": {"a": 3.972, "c": 4.113}, "sites": [["Ba", "1a", 0, 0, 0], ["Ti", "1b", 0.5, 0.5, 0.4818], ["O", "1b", 0.5, 0.5, 0.0394], ["O", "2c", 0.5, 0, 0.5223]], "starting_structure": "a measured one from the Crystallography Open Database"}, "defect_in_r²SCAN": {"supercell_vectors_Å": [[-3.972, -7.944, -4.113], [3.972, -7.944, 4.113], [-7.944, 3.972, 4.113]], "the_16_nearest_atoms_from_the_guest_by_charge_Å": {"+5": [["O", -0.3, 1.24, 0.83], ["O", -1.38, -0.7, 0.03], ["O", 1.15, -0.85, 0.59], ["O", 0.81, 0.66, -1.17], ["Ti", 1.88, 1.39, 0.63], ["Ba", -0.53, -1.17, -2.42], ["Ti", -2.51, 1.24, 0.23], ["Ba", -0.47, -0.95, 2.7], ["O", -2.33, 1.11, -1.59], ["O", -0.37, -3.06, 0.34], ["O", 1.78, 1.19, 2.44], ["Ti", 1.55, -3.02, 0.2], ["O", 1.66, 3.12, 0.27], ["Ba", -0.44, 3.03, -1.87], ["O", -2.46, 1.0, 2.44], ["O", 1.57, -2.83, -1.62]], "+3": [["O", 1.47, 0.31, -0.34], ["O", -0.37, -1.46, -0.36], ["O", -0.33, 0.31, 1.48], ["Ti", -1.26, 1.28, -1.27], ["O", -0.46, 2.64, -0.43], ["O", -2.69, 0.54, -0.54], ["Ba", 1.63, -1.63, 1.65], ["O", -0.62, 0.61, -2.8], ["Ba", -2.56, -1.43, 1.46], ["Ba", 1.45, 2.55, 1.49], ["Ba", 1.43, -1.4, -2.72], ["Ti", -0.57, -3.47, -0.77], ["Ti", 3.55, 0.57, -0.66], ["O", 1.42, -3.4, -0.63], ["Ti", -0.5, 0.55, 3.67], ["O", -0.57, -3.4, 1.57]], "-1": [["O", -0.02, 1.41, 0.76], ["Ti", -0.02, 0.26, -2.25], ["Ti", -0.01, 0.33, 2.33], ["O", -0.01, -1.76, -2.03], ["Ba", 2.13, -1.88, 0.06], ["Ba", -2.16, -1.87, 0.04], ["O", -0.03, 2.15, -1.99], ["O", -0.01, -1.84, 2.32], ["O", 2.04, 0.24, -2.17], ["O", 1.95, 0.23, 2.26], ["O", -2.07, 0.22, -2.18], ["O", -2.01, 0.25, 2.24], ["Ba", 2.15, 2.28, 0.01], ["Ba", -2.18, 2.26, -0.04], ["O", -0.01, 2.38, 2.74], ["O", 0.0, -3.68, 0.15]]}}}, "notes": {"on all the methods": ["By its imaginary polar vibration the perfect crystal would distort at 0 K, and these numbers are for the undistorted form.", "Charges from +5 to −3 were calculated, in a supercell of 60 atoms whose images lie 9.8 Å apart. There, at one mean-value k-point, away from Γ, VASP relaxed 131 defect structures with PBEsol, and then, with r²SCAN, the best at each charge that the defect held. A relaxation stops, often at its first step in the second functional, once it is predicted to gain under 4 meV more in the first or 8 meV in the second (16 after its first step), and that gain is counted. One that runs out of steps may have up to 50 meV left. The size correction (after Kumagai and Oba) uses a static permittivity taken as 21 to over 200 by axis. In our DFT code's perturbation theory with r²SCAN a polar vibration is imaginary, at 130i cm⁻¹, so the crystal has no static permittivity of its own, and that vibration is taken as real and very soft. Of the structures in PBEsol, 72 began from random places, at charges of +5, +4, +3, +1, 0 and −1, and 15 of these came to no usable end. Where PBEsol left other forms near the best there, the lowest few were relaxed in r²SCAN too. Last, twelve in PBEsol began from the best structure of a nearby charge. That stage, with its finds carried to nearby charges, lowered the first supercell's own state by 0.52 eV at +5 and 0.51 eV at +3. Since the first supercell's size can decide between close structures, one more of them, at a charge of +5, was relaxed in r²SCAN in a larger one too. For the charge +5 such a structure lies 0.11 eV (3% of HSE06's gap) below the earlier choice there, and 0.16 eV above it in the first supercell. It takes that one's place in both cells. A structure that was replaced didn't go on to the hybrids, in which it could be the lower.", "Only its likeliest places and some random ones were calculated, so a lower one may have been missed.", "A guest that takes a host atom's site, and leaves that atom between the others, can count as this defect too, but the search often misses such forms. The values aren't compared with those of the two as separate defects, which may cost less.", "Only the nearest neighbours are listed, so longer bonds may be left out.", "Every value leaves out spin–orbit coupling, which in r²SCAN hardly changes the host's gap.", "The host was relaxed with its symmetry kept. On a coarser k-mesh that both codes took, VASP's gap with the supercell's PAW files differs from our DFT code's in HSE06 by −0.095 eV (−2.9%), and in DD-RSH-CAM by −0.104 eV (−2.4%). The conduction-band bottom is set by our DFT code's gap, so depths below it from VASP's cells would change by as much against VASP's own.", "DD-RSH-CAM's share of exact exchange comes from the electronic permittivity in r²SCAN, and wasn't made self-consistent. Fitted to the screening in the random-phase approximation on r²SCAN's bands, its inverse range is 1.45 Å⁻¹.", "The search can still miss a lower structure. In 91 settled defects of a random sample, twelve further random starting structures at each charge that they held lowered the least energy at some Fermi level by over 0.1 eV in 11, in r²SCAN's first supercell. The median of those falls was 0.4 eV (17% of the gap), and the largest 1.9 eV. Counting unstable charges too, 27 of 424 states fell by over 0.1 eV. This record's values include no such further random structures.", "To scale any error here, 0.1 eV is 3% of this crystal's gap in HSE06. The tests and other runs of ours that the methods' notes cite mostly used earlier builds of the programs."], "on r²SCAN": ["Aligned by the mean electrostatic potential, HSE06's valence-band top lies 0.73 eV below r²SCAN's, and its conduction-band bottom 0.40 eV above r²SCAN's, whose gap is 2.18 eV with the supercell's settings. Unless it is said below, a deep level stays put while those edges move, so its depth changes by that edge's shift.", "With r²SCAN, VASP also relaxed the states that are stable or nearly so in a larger supercell, of 130 atoms whose images lie 12.6 Å apart, and corrected them likewise. That changed their energies by −0.10 eV at +5, 0.00 eV at +4, −0.29 eV at +3, −0.13 eV at +1, −0.11 eV at 0 and −0.13 eV at −1. One more state was run in that cell, but at a charge of +2, a carrier that was held in the first cell didn't stay localised there by our test, which can be too strict, so its energy is less sure. The results include those changes, while the structures and the relaxation that follows a capture are the first cell's. Any other charge takes the change of the nearest one that was repeated, or of that one's earlier structure where the larger cell chose another. Counting from the valence-band top, and with the structures that the larger cell chose, the first cell alone gave (+5/+3) at 1.89 eV; (+3/−1) at 3.22 eV. A still larger cell might move the formation energy by up to as much again, either way.", "The level (+5/+3) takes more than one electron at once (negative U), and there the charge +4 lies 0.47 eV higher. The level (+3/−1) takes more than one electron at once (negative U), and there the charge +2 lies 0.03 eV higher by a hydrogen-like estimate, +1 lies 0.07 eV higher by a hydrogen-like estimate and 0 lies 0.11 eV higher by a hydrogen-like estimate.", "At a charge of −1, it has 1 O at 1.60 Å, and one O atom has moved 1.3 Å away from it. At a charge of +3, it has 3 O at 1.54 Å, and one Ti atom has moved 1.2 Å away from it. At a charge of +5, it has 4 O at 1.52 to 1.57 Å, and 2 O atoms have moved 1.0 to 1.1 Å towards it.", "At a charge of +1 it or the atoms near it can rearrange, but the best such structure that was found misses being stable by 0.66 eV where it comes nearest: it has 2 O at 1.59 to 1.68 Å, and one O atom has moved 0.8 Å away from it.", "From its element at 0 K, whatever else that would form, it costs 0.32 eV less.", "At a charge of +4 the defect can capture an electron from the conduction-band bottom, which frees 1.98 eV. The atoms then rearrange, by 17.8 amu^½ Å in mass-weighted distance. An atom moves by 1.5 Å or more, even to the nearest copy of the final structure. Any error in HSE06's gap passes into these energies. The two charges' structures weren't found in matching places and orientations, and copies that are alike in the crystal can differ in energy in this supercell at its one k-point. So the final state was relaxed again from its copy nearest the initial structure, and ended 0.05 eV lower. This capture is at the level (+4/+3), 1.33 eV above the valence-band top and 1.98 eV below the conduction-band bottom. That isn't among the levels above, since the state at a charge of +4 misses being stable by 0.47 eV where it comes nearest. In that state, with one unpaired electron and 57% of the atoms' spin on one P and one Ba, it has 4 O at 1.65 Å. With the atoms held, the captured electron's level lies near its band as the supercell's own run has that, which needn't be at the edge from which these energies count. So it may be mixed with that band's states, which would weaken the forces, and the relaxation energy, the phonons' energy, the Huang–Rhys factor, the barrier and any emission aren't settled. One pair of parabolas doesn't describe so long a move, so the phonons' energy, the Huang–Rhys factor and the barrier can't be trusted. In our tests of an earlier version of this method in GaN, emission peaks were 0.15 to 0.9 eV too low, or 4 to 26% of its gap.", "At a charge of +5 the correction for the cell's size is 1.6 eV. It takes the charge as a point, and hasn't been tested here at so high a charge, so what rests on that state is less sure than usual.", "O₂ is taken as no richer than at 1000 K and 1 bar, and all else is at 0 K. With the Fermi level less than 1.52 eV above the valence-band top its energy is below zero, so it would form until it had pushed the Fermi level back.", "The size correction reaches 1.6 eV in the first supercell, so the energy at a charge of +5 is less sure. The level (+3/−1) lies inside r²SCAN's own conduction band, and would leave the gap if it moved with that edge to HSE06's. The level (+3/−1) lies so near the conduction-band bottom that the charge −1 may not be stable. In such a compound of Ti, HSE06's gap may be too wide as well as too narrow, and the levels' depths err with it. The edges' error also passes into the formation energies of charged states, and of those with a shallow or localised carrier.", "The chemical potentials rest on energies at 0 K in r²SCAN, by our DFT code, of the elements, the host and any competing phases, each relaxed within its symmetry and searched for lower magnetic states in small cells. Those phases were picked from lists of known and predicted crystals by earlier calculations and learned potentials' estimates, so one may have been missed. Unmeasured cells that seem to be only the host with a little of the guest weren't counted."], "on HSE06": ["Our DFT code then relaxed the perfect cell and seven of the defect's structures in HSE06, on the same lattice. The perfect cell's atoms moved by up to 0.03 Å, which gained 0.16 eV, and the defect's structures were given the same moves beforehand. The valence-band top and the gap of 3.35 eV are HSE06's by our DFT code for the crystal's own cell, whose atoms were relaxed likewise, but on a k-mesh and with its symmetry kept. That widened the gap by 0.04 eV.", "At each structure's end our DFT code searched for a lower electronic state, with the net spin free. The atoms were held in that search, so it can miss a state that is lower only once they have moved. For the states that count it found none more than 0.03 eV lower.", "With r²SCAN, VASP also relaxed the states that are stable or nearly so in a larger supercell, of 130 atoms whose images lie 12.6 Å apart, and corrected them likewise. That changed their energies by −0.10 eV at +5, 0.00 eV at +4, −0.29 eV at +3, −0.13 eV at +1, −0.11 eV at 0 and −0.13 eV at −1. One more state was run in that cell, but at a charge of +2, a carrier that was held in the first cell didn't stay localised there by our test, which can be too strict, so its energy is less sure. HSE06 wasn't run in that cell, and its energies at those charges are given the same changes. Any other charge takes the change of the nearest one that was repeated, or of that one's earlier structure where the larger cell chose another.", "As the Fermi level rises through the gap, the defect's charge goes from +5 to +3, then +2, then −1. (+5/+3) lies 1.99 eV above the valence-band top and 1.35 eV below the conduction-band bottom. It takes more than one electron at once (negative U), and there the charge +4 lies 0.66 eV higher. (+3/+2) is shallow: no deeper state of its electron was found, and a hydrogen-like model with a calculated band mass of 0.67 free-electron masses binds it by under 0.01 eV. (+2/−1) lies 3.34 eV above the valence-band top and 0.00 eV below the conduction-band bottom. It takes more than one electron at once, but there the charge +1 lies 0.00 eV higher by a hydrogen-like estimate and 0 lies 0.00 eV higher by a hydrogen-like estimate, so near that a negative U isn't shown.", "Counting from the valence-band top, the study from r²SCAN's energies, in HSE06's gap of 3.31 eV on r²SCAN's structure, has (+5/+3) at 1.80 eV; (+3/−1) at 3.26 eV.", "At a charge of −1, it has 1 O at 1.61 Å, and one O atom has moved 1.3 Å away from it. At a charge of +3, it has 3 O at 1.54 Å, and one Ti atom has moved 1.1 Å away from it. At a charge of +5, it has 4 O at 1.52 to 1.56 Å, and 2 O atoms have moved 1.0 to 1.1 Å towards it.", "At a charge of +1 it can rearrange, but the best such structure that was found misses being stable by 0.53 eV where it comes nearest: it has 2 O at 1.59 to 1.66 Å, and one O atom has moved 0.8 Å away from it.", "The defect's own relaxation in HSE06 gained 0.16 eV at +5, 0.05 eV at +4, 0.15 eV at +3, 0.15 eV at +2, 0.11 eV at +1, 0.10 eV at 0 and 0.12 eV at −1.", "At a charge of +5 the correction for the cell's size is 0.3 eV. It takes the charge as a point, and hasn't been tested here at so high a charge, so what rests on that state is less sure than usual.", "A shallow level's depth isn't the hybrid's own, since the model takes the mass and permittivity that the study in r²SCAN used. The level (+2/−1) lies so near the conduction-band bottom that the charge −1 may not be stable. In such a compound of Ti, HSE06's gap may be too wide as well as too narrow, and the levels' depths err with it."], "on DD-RSH-CAM": ["Our DFT code then relaxed the perfect cell and seven of the defect's structures in DD-RSH-CAM, on the same lattice. The perfect cell's atoms moved by up to 0.04 Å, which gained 0.24 eV, and the defect's structures were given the same moves beforehand. The valence-band top and the gap of 4.31 eV are DD-RSH-CAM's by our DFT code for the crystal's own cell, whose atoms were relaxed likewise, but on a k-mesh and with its symmetry kept. That widened the gap by 0.05 eV. DD-RSH-CAM's share of exact exchange falls from 100% at short range to 18% at long range, which is the inverse of the crystal's electronic permittivity, and is half way between at 0.3 Å. Where a band edge is made of d levels whose shell isn't full, DD-RSH-CAM's gap can be far too wide: by 1 to 3 eV in the monoxides from MnO to NiO (Liu et al., 2020, J. Phys.: Condens. Matter 32, 015502). In our tests it is 0.7 eV too wide in TiO₂, whose shell is empty, and in LiCoO₂, whose cobalt has no moment, it is 6.5 eV where HSE06 gives 4.2.", "At each structure's end our DFT code searched for a lower electronic state, with the net spin free. The atoms were held in that search, so it can miss a state that is lower only once they have moved. For the states that count it found none more than 0.03 eV lower.", "With r²SCAN, VASP also relaxed the states that are stable or nearly so in a larger supercell, of 130 atoms whose images lie 12.6 Å apart, and corrected them likewise. That changed their energies by −0.10 eV at +5, 0.00 eV at +4, −0.29 eV at +3, −0.13 eV at +1, −0.11 eV at 0 and −0.13 eV at −1. One more state was run in that cell, but at a charge of +2, a carrier that was held in the first cell didn't stay localised there by our test, which can be too strict, so its energy is less sure. DD-RSH-CAM wasn't run in that cell, and its energies at those charges are given the same changes. Any other charge takes the change of the nearest one that was repeated, or of that one's earlier structure where the larger cell chose another.", "As the Fermi level rises through the gap, the defect's charge goes from +5 to +3, then −1. (+5/+3) lies 2.57 eV above the valence-band top and 1.74 eV below the conduction-band bottom. It takes more than one electron at once (negative U), and there the charge +4 lies 0.90 eV higher. (+3/−1) lies 3.96 eV above the valence-band top and 0.35 eV below the conduction-band bottom. It takes more than one electron at once (negative U), and there the charge +2 lies 0.34 eV higher by a hydrogen-like estimate, +1 lies 0.55 eV higher and 0 lies 0.85 eV higher.", "Counting from the valence-band top, the study from r²SCAN's energies, in HSE06's gap of 3.3 eV, has (+5/+3) at 1.80 eV; (+3/−1) at 3.26 eV. That puts (+5/+3) 1.51 eV and (+3/−1) 0.04 eV below HSE06's conduction-band bottom.", "At a charge of −1, it has 1 O at 1.60 Å, and one O atom has moved 1.3 Å away from it. At a charge of +3, it has 3 O at 1.53 Å, and one Ti atom has moved 1.1 Å away from it. At a charge of +5, it has 4 O at 1.51 to 1.55 Å, and 2 O atoms have moved 1.0 to 1.1 Å towards it.", "At a charge of +1 it can rearrange, but the best such structure that was found misses being stable by 0.55 eV where it comes nearest: it has 2 O at 1.58 to 1.65 Å, and one Ti atom has moved 0.8 Å away from it.", "The defect's own relaxation in DD-RSH-CAM gained 0.31 eV at +5, 0.10 eV at +4, 0.28 eV at +3, 0.25 eV at +2, 0.20 eV at +1, 0.16 eV at 0 and 0.18 eV at −1.", "At a charge of +5 the correction for the cell's size is 0.3 eV. It takes the charge as a point, and hasn't been tested here at so high a charge, so what rests on that state is less sure than usual."]}, "run_times": ["HSE06 single point, with a search for lower states, in our DFT code (60 atoms): 219 s on 8 vCPUs (AMD EPYC).", "HSE06 relaxation, with a search for lower states, in our DFT code, 8 runs (60 to 61 atoms): 163 to 1,571 s each on 8 vCPUs (AMD EPYC, Intel Xeon).", "HSE06 band edges of the host in our DFT code (5 atoms): 8 s on 16 vCPUs (AMD EPYC).", "HSE06 relaxation of the host's own cell in our DFT code (5 atoms): 14 s on 8 vCPUs (AMD EPYC).", "HSE06 band edges of the host in our DFT code (5 atoms): 40 s on 8 vCPUs (Intel Xeon).", "DD-RSH-CAM single point, with a search for lower states, in our DFT code (60 atoms): 339 s on 8 vCPUs (AMD EPYC).", "DD-RSH-CAM relaxation, with a search for lower states, in our DFT code, 8 runs (60 to 61 atoms): 299 to 2,415 s each on 8 vCPUs (AMD EPYC, Intel Xeon).", "DD-RSH-CAM band edges of the host in our DFT code (5 atoms): 9 s on 16 vCPUs (AMD EPYC).", "DD-RSH-CAM relaxation of the host's own cell in our DFT code (5 atoms): 21 s on 8 vCPUs (AMD EPYC).", "DD-RSH-CAM band edges of the host in our DFT code (5 atoms): 21 s on 8 vCPUs (AMD EPYC).", "HSE06 single point of a reference in our DFT code (4 atoms): 20 s on 8 vCPUs (AMD EPYC).", "r²SCAN single point, with a search for lower states, in our DFT code, 4 runs (60 to 61 atoms): 29 to 129 s each on 8 vCPUs (AMD EPYC, Intel Xeon).", "r²SCAN single point of a reference in our DFT code (4 atoms): 3 s on 8 vCPUs (AMD EPYC)."]}